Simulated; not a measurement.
{"formula": "SnNb2O6", "space_group": "C2/c", "property": "relaxed structure and ground state", "method": {"name": "HSEsol", "program": "dft", "in_general": "The crystal is relaxed with density functional theory in a plane-wave PAW code, using HSEsol, a hybrid of PBEsol with a quarter of exact exchange at short range, with spin. DFT starts from a learned potential's guess (PET-MAD or PET-OMat) where that lies near the starting structure, and from the starting structure too where the guess goes far. A few collinear magnetic orders are tried wherever a moment survives, and the relaxation keeps the starting symmetry unless such an order lowers it. All this is at 0 K, for perfectly ordered crystals, without zero-point energy, spin–orbit coupling, a Hubbard U or long-range dispersion forces. Here r²SCAN relaxes each crystal first and searches its magnetic orders. HSEsol then relaxes it again on a coarser k-mesh, and its energy is corrected to the usual mesh by the change that r²SCAN shows between the two. In HSE06, where we tested it, that leaves an error of about 2 meV per atom in an insulator, and up to 20 in a metal. Where both functionals give a crystal no moments and a gap of over 0.15 eV, and r²SCAN shows that the coarser mesh displaces its structure, that is corrected in the same way.", "caveats": ["HSEsol keeps HSE06's screening length, which HSE06's authors chose partly by its agreement with 13 solids' measured band gaps, and this crystal may have been among them."]}, "structure": {"cell": {"a": 16.996, "b": 4.84, "c": 5.523, "beta": 91.3}, "sites": [["Sn", "4e", 0, 0.2309, 0.25], ["Nb", "8f", 0.1698, 0.2406, 0.6727], ["O", "8f", 0.0731, 0.0789, 0.592], ["O", "8f", 0.1432, 0.4622, 0.925], ["O", "8f", 0.2194, 0.0605, 0.3522]], "relaxed_in": "HSEsol", "starting_structure": "a measured one from the Crystallography Open Database", "before_relaxation": {"space_group": "C2/c", "cell": {"a": 17.093, "b": 4.877, "c": 5.558, "beta": 90.85}, "sites": [["Sn", "4e", 0, 0.2405, 0.25], ["Nb", "8f", 0.1699, 0.2419, 0.6723], ["O", "8f", 0.0731, 0.0799, 0.5987], ["O", "8f", 0.1426, 0.4581, 0.9308], ["O", "8f", 0.2192, 0.0632, 0.3527]]}}, "values": {"volume_Å3_per_atom": 12.62, "density_g_per_cm3": 5.86, "formation_energy_eV_per_atom": -2.499, "band_gap_eV": 2.49, "least_direct_gap_eV": 2.6, "magnetic_order": "none"}, "measured": ["Measured at an unlisted temperature: a = 17.093 Å, b = 4.877 Å, c = 5.558 Å and β = 90.85° (Ercit and Černý, The Canadian Mineralogist 26, 899, 1988; COD 9004194). The relaxed volume is 2.0% smaller. In the measured cell, the relaxed fractional coordinates put every atom within 0.05 Å of its measured place."], "notes_on_the_results": {"notes": ["Relaxed SnNb₂O₆: space group C2/c, 18 atoms in the primitive cell, 12.62 Å³ per atom, 5.86 g/cm³", "Neighbours: Sn has 4 O (2 at 2.14 and 2 at 2.35 Å) [SnO₄, all to one side, with angles of 76, 79, 91 and 144°]. Nb has 6 O at 1.82 to 2.16 Å [NbO₆ octahedron, uneven bonds, angles 76 to 101°]. O1 has 1 Nb at 1.87 Å and 2 Sn at 2.14 and 2.35 Å. O2 has 2 Nb at 1.82 and 2.03 Å (151° apart). O3 has 3 Nb (1 at 1.94, 1 at 2.12 and 1 at 2.16 Å). The shortest Nb–Nb distance is 3.36 Å, Sn–Sn 3.55 Å and Sn–Nb 3.67 Å.", "Formation energy: −2.499 eV per atom, from grey Sn (space group Fd-3m), bcc Nb (space group Im-3m) and O₂ molecules.", "Magnetism: no moments.", "r²SCAN had relaxed the crystal to 13.03 Å³ per atom.", "Band gap (HSEsol): 2.49 eV, indirect, from the zone-boundary point k = (1, 0, 0) to a point near k = (0.92, 0.26, −0.14). The least direct gap is 2.60 eV, at a point near k = (1, 0.2, −0.05). On this structure r²SCAN's gap is 1.94 eV, and its least direct gap is 2.03 eV. Here k is in the reciprocal axes of the conventional cell."]}, "run_times": {"this_calculation": ["r²SCAN single point (18 atoms, 36 k-points, spin-polarised): 3 s on one H100 GPU.", "r²SCAN single point, 2 runs (18 atoms): 8 s (25 k-points) and 18 s (196 k-points) on 4 vCPUs (Intel Xeon).", "r²SCAN single point (18 atoms, 192 k-points): 10 s on 16 vCPUs (Intel Xeon).", "r²SCAN relaxation (18 atoms, 36 k-points, 7 steps): 15 s on 4 vCPUs (AMD EPYC 9R45).", "HSEsol relaxation (18 atoms, 25 k-points, 10 steps): 7.3 min on 16 vCPUs (Intel Xeon).", "r²SCAN single point with band energies (18 atoms, 36 k-points, bands at 89 k-points): 8 s on 16 vCPUs (AMD EPYC).", "r²SCAN single point with band energies, 2 runs (18 atoms, 36 k-points): 13 s (bands at 29 k-points) and 13 s (bands at 30 k-points) on 4 vCPUs (Intel Xeon).", "HSEsol single point with band energies (18 atoms, 36 k-points, bands at 2 k-points): 61 s on 16 vCPUs (Intel Xeon).", "Together these used 2.4 vCPU-hours and 3 s of an H100."]}}